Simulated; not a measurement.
{"formula": "Ba3Mg2Au4", "space_group": "C2/m", "property": "relaxed structure and formation energy", "method": {"name": "r²SCAN", "program": "dft", "known_error": "On alloys and other crystals with few anions or none in our tests, it missed measured formation enthalpies by 0.05 eV per atom and volumes by 1.5% on average. Its competing phases and elements may have used any of our builds. Put on one zero, their energies agreed within 0.13 meV per atom in nine of ten, but about one magnetic run in fifty ended in another state."}, "notes": ["A learned potential took the relaxation's first steps, and DFT finished it. No distortion of lower symmetry was looked for, except any that an order of spins or orbitals brings, so the crystal may be unstable against one.", "The values with spin–orbit coupling rest on a further run, with no atom moved. All the others leave it out.", "The hull is built from a list of measured and predicted phases of these elements, in the same method. Most of those were relaxed by a learned potential and then loosely by DFT, which in a few left the potential's cell as it was.", "In our tests the cohesive energies of 22 transition metals missed by 0.4 eV per atom on average, and a compound carries its elements' errors in proportion.", "The states at the Fermi level are averaged over about 0.1 eV.", "A label such as Ba1 counts that element's sites, in the structure's order.", "The formation energy is relative to bcc Ba, hcp Mg and fcc Au.", "Our list of phases has no other structure of this formula, so none was compared."], "structure": {"cell": {"a": 12.99, "b": 4.65, "c": 9.555, "beta": 114.09}, "sites": [["Ba", "2a", 0, 0, 0], ["Ba", "4i", 0.3783, 0, 0.3002], ["Mg", "4i", 0.3169, 0, 0.647], ["Au", "4i", 0.0977, 0, 0.4137], ["Au", "4i", 0.2866, 0, 0.9222]], "relaxed_in": "r²SCAN", "before_relaxation": {"source": "a calculated one from the Alexandria database", "space_group": "C2/m", "cell": {"a": 12.792, "b": 4.75, "c": 9.602, "beta": 112.7}, "sites": [["Ba", "2a", 0, 0, 0], ["Ba", "4i", 0.3768, 0, 0.3009], ["Mg", "4i", 0.3187, 0, 0.6491], ["Au", "4i", 0.0971, 0, 0.4163], ["Au", "4i", 0.2849, 0, 0.9233]]}}, "values": {"formation_energy_eV_per_atom": -0.671, "energy_above_hull_meV_per_atom": 40, "cohesive_energy_eV_per_atom": 3.25, "band_gap_eV": 0.0, "states_at_fermi_level_per_eV_per_atom": 0.68, "unenhanced_sommerfeld_coefficient_mJ_per_K2_per_mol_of_atoms": 1.59, "density_g_per_cm3": 7.87, "volume_Å3_per_atom": 29.27, "magnetic_order": "none", "formation_energy_with_spin_orbit_eV_per_atom": -0.672, "band_gap_with_spin_orbit_eV": 0.0, "states_at_fermi_level_with_spin_orbit_per_eV_per_atom": 0.68, "dimensions_of_bonding": 3, "is_polar": false, "nearest_neighbours_Å": {"Mg–Au": 2.74, "Ba–Au": 3.29}, "neighbours": {"Ba1": "8 Au (4 at 3.46, 2 at 3.63 and 2 at 4.08 Å) and 4 Mg at 3.99 Å", "Ba2": "7 Au at 3.29 to 3.50 Å, 4 Mg (2 at 3.62, 1 at 3.71 and 1 at 3.78 Å) and 1 Ba at 3.84 Å", "Mg": "4 Au (2 at 2.74 and 2 at 2.81 Å), 2 Mg at 3.51 Å and 6 Ba at 3.62 to 3.99 Å", "Au1": "3 Mg (2 at 2.74 and 1 at 2.81 Å), 5 Ba (2 at 3.49, 2 at 3.50 and 1 at 3.63 Å) and 1 Au at 3.55 Å", "Au2": "1 Mg at 2.81 Å, 2 Au at 3.11 Å and 6 Ba (5 at 3.29 to 3.46 and 1 at 4.08 Å)"}, "lowest_mixture_of_other_formulas": [{"formula": "BaMg2Au2", "space_group": "I4/mmm", "share_of_atoms": 0.556, "formation_energy_eV_per_atom": -0.65, "structure_is_from": "OQMD"}, {"formula": "BaAu", "space_group": "Pnma", "share_of_atoms": 0.444, "formation_energy_eV_per_atom": -0.789, "structure_is_from": "the Materials Project"}], "energy_above_that_mixture_meV_per_atom": 40}, "notes_on_the_results": {"notes": ["No lower state came from starting with parallel spins."]}, "run_times": {"relaxation_and_ground_state": ["The learned potential PET-MAD, first guess at the structure, which DFT may not use (9 atoms): 12 s on 4 vCPUs (AMD EPYC).", "r²SCAN single point, 2 runs (9 atoms): 10 s (120 k-points, light settings) and 17 s (36 k-points, spin-polarised) on 4 vCPUs (AMD EPYC).", "r²SCAN single point, 3 runs (9 atoms): from 7 s to 10 s (both of those: 120 k-points, spin-polarised, light settings) on 16 vCPUs (AMD EPYC), summing to 27 s.", "r²SCAN relaxation (9 atoms, 144 k-points, 7 steps): 17 s on 16 vCPUs (AMD EPYC).", "r²SCAN single point with band energies (9 atoms, 200 k-points, bands at 239 k-points): 15 s on 16 vCPUs (AMD EPYC).", "r²SCAN single point with density of states (9 atoms, 81 k-points, 648-point k-mesh for the density of states): 12 s on 16 vCPUs (AMD EPYC).", "r²SCAN+SOC single point with density of states (9 atoms, 81 k-points, 648-point k-mesh for the density of states): 51 s on 16 vCPUs (AMD EPYC).", "Together these used 35 vCPU-minutes."]}}